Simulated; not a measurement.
{"conductor": "NiSi (MnP type)", "space_group": "Pnma (62)", "shape": "a free-standing (010) film", "atoms_in_the_bare_cut's_repeat": "Ni22Si22", "cover_on_the_upper_face": "F", "nominal_thickness_nm_at_r²SCAN's_lattice": 1.84, "series": ["The (010) films of NiSi (MnP type), with F on the upper face", "Covers on the 1.84 nm (010) film of NiSi (MnP type)"], "about": "The ballistic conductance counts the channels that are open along the current, with the atoms at rest. It's the most that this perfect periodic structure could pass, with ideal contacts, and isn't a resistivity: a real line conducts far less once it's longer than a mean free path, and roughness can scatter its surface's states most.", "method": "Plane-wave PAW DFT in VASP, in r²SCAN, PBEsol and RPBE, at 450 eV, with the datasets F, Si and Ni, about 13 Å of vacuum and no dipole correction. The structure is r²SCAN's, and in PBEsol and RPBE it's scaled evenly to that method's own bulk volume, without being relaxed again. The self-consistent run, which gives the work function, has a Gaussian smearing of 0.06 eV, and k-points that span 60 Å or more. In its fixed potential we took the bands and their slopes at 162 k-points in r²SCAN. Our own script then continued each level linearly across its cell of that mesh, found the chemical potential at 300 K, and averaged the number of open channels over the electrons' energies. The bulk's values are calculated likewise, along the same direction. The nominal thickness is that of a layer that holds the conductor's atoms at the bulk's mean volume for an atom. The adsorption energy is over the bare film and half of a molecule of F2, at 0 K and with no zero-point energy, so a negative one binds. 1 fΩ m² is 10⁻¹⁵ Ω m², and one quantum is 77.5 µS.", "structure_found_by": "It's a flat cut through the crystal. It keeps r²SCAN's bulk lattice along its plane, in the shortest repeat. PBEsol relaxed all its atoms, both as cut and from a shaken start with no symmetry. The shaken one ended no lower, to within 12 meV, so r²SCAN then relaxed the other. Longer repeats and other packings weren't searched, so it needn't be the lowest form, and a real film might reconstruct or break up. One F atom in each repeat was then set on the upper face at 6 places in turn, and the whole film was shaken and relaxed in PBEsol. Those ended up to 1.68 eV apart, and r²SCAN relaxed the lowest, in any symmetry that it nearly had and that cost it no energy. Other coverages, other orders and starts beneath the face weren't tried. The cover has one atom in each repeat of the bare film, or 3.5 per nm². It's perfectly ordered, so it changes the bands but scatters nothing. Its atoms lie 5.1 Å apart, in rows that are 5.6 Å apart and run at 0° to [100] and 90° to [001]. r²SCAN's relaxation has 0.1 eV of smearing, and k-points that span 40 Å or more. With those it also tried a start with parallel moments and one with mixed signs. No moment of 0.1 μB stayed that lowers the cell by 3 meV, so the final runs start with no spin.", "tests": "Our sums gave free electrons' exact conductance within 1% in one, two and three dimensions, but they can miscount at a node or a small gap, usually upwards, unless the mesh there is very fine. Several metals' bulk conductances are within about 1% of those that a second code, our DFT code, gave by another method, and CoSi's and CuAl2's within 3%. A finer mesh moved most tested bulks' by at most about 1%. In seven films, of Cu, Ru, Mo, NiAl, MoP, CoSi and NbAs, a cutoff of 600 eV, 5 Å more vacuum, denser k-points or a finer mesh for the bands moved r²SCAN's conductance by at most 1.1%, its excess energy by 0.4% and its work function by 0.03 eV (0.7%). ", "lab_check": "The conductance hasn't been checked against measurements. The work functions missed our check, on 24 clean faces of ten elements, in films of 1.5 nm or more, against Derry, Kern and Worth's recommended values (as arXiv:1902.07811 quotes them). On average r²SCAN's were 0.28 eV (5.9%) off, PBEsol's 0.20 eV (4.2%) and RPBE's 0.41 eV (8.7%), mostly too low, where our mark was 5%. Their changes between faces were 38 to 43% off, against a mark of 35%, though about 89% had the right sign.", "results": {"r²SCAN": {"ballistic_conductance_along": {"[100]": {"in_quanta_of_2e2_over_h_per_nm_of_width": 12.8, "per_area_of_the_cross_section_per_fOhm_m2": 0.539, "the_bulk's_per_fOhm_m2": 0.647, "over_the_bulk's": 0.833, "over_the_bare_film's": 0.884, "quanta_with_the_chemical_potential_shifted_by_eV": {"-0.2": 11.6, "-0.1": 11.8, "+0.1": 13.2, "+0.2": 12.9}, "conductivity_over_the_bulk's_if_all_states_had_one_lifetime": 0.595}, "[001]": {"in_quanta_of_2e2_over_h_per_nm_of_width": 8.71, "per_area_of_the_cross_section_per_fOhm_m2": 0.368, "the_bulk's_per_fOhm_m2": 0.502, "over_the_bulk's": 0.732, "over_the_bare_film's": 0.836, "quanta_with_the_chemical_potential_shifted_by_eV": {"-0.2": 8.89, "-0.1": 8.5, "+0.1": 7.92, "+0.2": 8.02}, "conductivity_over_the_bulk's_if_all_states_had_one_lifetime": 0.45}}, "density_of_states_at_the_chemical_potential_per_eV_and_atom_of_the_conductor": 0.326, "the_bulk's_density_of_states": 0.248, "mean_of_the_two_faces'_work_functions_eV": 5.09, "adsorption_energy_eV_per_atom": -4.46}, "PBEsol": {"lengths_scaled_by": 0.9976, "ballistic_conductance_along": {"[100]": {"in_quanta_of_2e2_over_h_per_nm_of_width": 12.8, "per_area_of_the_cross_section_per_fOhm_m2": 0.541, "the_bulk's_per_fOhm_m2": 0.654, "over_the_bulk's": 0.827, "over_the_bare_film's": 0.881, "quanta_with_the_chemical_potential_shifted_by_eV": {"-0.2": 11.6, "-0.1": 11.8, "+0.1": 13.4, "+0.2": 12.9}, "conductivity_over_the_bulk's_if_all_states_had_one_lifetime": 0.594}, "[001]": {"in_quanta_of_2e2_over_h_per_nm_of_width": 8.74, "per_area_of_the_cross_section_per_fOhm_m2": 0.37, "the_bulk's_per_fOhm_m2": 0.511, "over_the_bulk's": 0.723, "over_the_bare_film's": 0.801, "quanta_with_the_chemical_potential_shifted_by_eV": {"-0.2": 8.94, "-0.1": 8.55, "+0.1": 8.03, "+0.2": 8.07}, "conductivity_over_the_bulk's_if_all_states_had_one_lifetime": 0.445}}, "density_of_states_at_the_chemical_potential_per_eV_and_atom_of_the_conductor": 0.337, "the_bulk's_density_of_states": 0.258, "mean_of_the_two_faces'_work_functions_eV": 5.09, "adsorption_energy_eV_per_atom": -4.22}, "RPBE": {"lengths_scaled_by": 1.0158, "ballistic_conductance_along": {"[100]": {"in_quanta_of_2e2_over_h_per_nm_of_width": 12.3, "per_area_of_the_cross_section_per_fOhm_m2": 0.511, "the_bulk's_per_fOhm_m2": 0.637, "over_the_bulk's": 0.802, "over_the_bare_film's": 0.865, "quanta_with_the_chemical_potential_shifted_by_eV": {"-0.2": 11.2, "-0.1": 11.4, "+0.1": 13.3, "+0.2": 12.6}, "conductivity_over_the_bulk's_if_all_states_had_one_lifetime": 0.569}, "[001]": {"in_quanta_of_2e2_over_h_per_nm_of_width": 8.58, "per_area_of_the_cross_section_per_fOhm_m2": 0.356, "the_bulk's_per_fOhm_m2": 0.49, "over_the_bulk's": 0.727, "over_the_bare_film's": 0.847, "quanta_with_the_chemical_potential_shifted_by_eV": {"-0.2": 8.94, "-0.1": 8.44, "+0.1": 7.94, "+0.2": 7.76}, "conductivity_over_the_bulk's_if_all_states_had_one_lifetime": 0.435}}, "density_of_states_at_the_chemical_potential_per_eV_and_atom_of_the_conductor": 0.358, "the_bulk's_density_of_states": 0.276, "mean_of_the_two_faces'_work_functions_eV": 4.91, "adsorption_energy_eV_per_atom": -4.04}}, "agreement_on_the_conductance_per_area": {"[100]": {"range_across_methods_as_percent_of_their_mean": 6, "it_is": "below the bulk's in every method"}, "[001]": {"range_across_methods_as_percent_of_their_mean": 4, "it_is": "below the bulk's in every method"}}, "inside_the_film": {"about": "In r²SCAN. The shares of the conductance along [100] weigh each state by its projections on the atoms' spheres, which favour d orbitals.", "layers": 11, "spacings_of_the_top_layers_in_the_bulk_and_here_A": [[1.669, 1.518], [1.669, 1.656], [1.669, 1.663]], "the_cover": {"atoms_per_nm2": 3.5, "height_over_the_conductor's_highest_atom_A": 1.47, "bonds_within_1.25_times_its_shortest_A": {"Si": [1.62]}, "percent_of_the_conductance": 0.2}, "percent_of_the_conductance_by_layer_from_the_top": [["Ni2Si2", 10.5], ["Ni2Si2", 8.4], ["Ni2Si2", 8.0], ["Ni2Si2", 8.2], ["Ni2Si2", 8.6], ["Ni2Si2", 8.8], ["Ni2Si2", 8.8], ["Ni2Si2", 8.6], ["Ni2Si2", 8.5], ["Ni2Si2", 9.2], ["Ni2Si2", 12.2]]}, "structure_in_r²SCAN": {"repeat_A": [[5.1166, 0.0, 0.0], [0.0, 5.5713, 0.0]], "currents'_directions": {"[100]": [1.0, 0.0, 0.0], "[001]": [0.0, -1.0, 0.0]}, "atoms_A": [["Si", 3.493, -2.439, 7.607], ["Si", 0.933, -0.416, 7.605], ["Ni", 2.662, 1.021, 7.683], ["Ni", 0.105, -3.875, 7.681], ["Si", 4.226, 0.425, 9.207], ["Si", 1.667, -3.28, 9.209], ["Ni", 5.119, -1.756, 9.218], ["Ni", 2.56, -1.1, 9.216], ["Si", 3.513, -2.364, 10.867], ["Si", 0.956, -0.492, 10.868], ["Ni", 2.639, 1.017, 10.898], ["Ni", 0.08, -3.873, 10.899], ["Si", 4.243, 0.414, 12.54], ["Si", 1.685, -3.272, 12.541], ["Ni", 5.111, -1.768, 12.541], ["Ni", 2.554, -1.089, 12.542], ["Si", 3.516, -2.362, 14.203], ["Si", 0.956, -0.496, 14.201], ["Ni", 2.64, 1.015, 14.194], ["Ni", 0.082, -3.873, 14.194], ["Si", 4.241, 0.428, 15.861], ["Si", 1.681, -3.289, 15.86], ["Ni", 5.122, -1.771, 15.866], ["Ni", 2.563, -1.089, 15.866], ["Si", 3.511, -2.368, 17.522], ["Si", 0.955, -0.49, 17.523], ["Ni", 2.64, 1.012, 17.529], ["Ni", 0.083, -3.875, 17.529], ["Si", 4.238, 0.417, 19.188], ["Si", 1.682, -3.283, 19.192], ["Ni", 5.114, -1.772, 19.17], ["Ni", 2.553, -1.091, 19.18], ["Si", 3.519, -2.367, 20.838], ["Si", 0.952, -0.516, 20.862], ["Ni", 2.636, 1.013, 20.845], ["Ni", 0.077, -3.877, 20.837], ["Si", 4.233, 0.379, 22.478], ["Si", 1.68, -3.227, 22.489], ["Ni", 5.089, -1.77, 22.544], ["Ni", 2.562, -1.115, 22.494], ["Si", 3.512, -2.444, 24.167], ["Si", 0.965, -0.388, 24.041], ["Ni", 2.674, 1.031, 23.918], ["Ni", 0.117, -3.891, 23.95], ["F", -1.786, 3.779, 25.638]]}, "run_times": ["r²SCAN relaxation of a bulk crystal, in VASP, 2 runs (8 atoms): 88 to 351 s each on 16 vCPUs (AMD EPYC).", "r²SCAN bands of a bulk crystal, in VASP (8 atoms): 718 s on 32 vCPUs (AMD EPYC).", "PBEsol relaxation of a bulk crystal, in VASP, which ended unfinished (8 atoms): 273 s on 16 vCPUs (AMD EPYC).", "PBEsol relaxation of a bulk crystal, in VASP (8 atoms): 122 s on 16 vCPUs (AMD EPYC).", "PBEsol bands of a bulk crystal, in VASP (8 atoms): 364 s on 32 vCPUs (AMD EPYC).", "RPBE relaxation of a bulk crystal, in VASP, which ended unfinished (8 atoms): 314 s on 16 vCPUs (AMD EPYC).", "RPBE relaxation of a bulk crystal, in VASP (8 atoms): 87 s on 16 vCPUs (AMD EPYC).", "RPBE bands of a bulk crystal, in VASP (8 atoms): 421 s on 32 vCPUs (AMD EPYC).", "PBEsol relaxation of a film, in VASP, 9 runs (44 to 45 atoms): 873 to 9,103 s each on 32 vCPUs (AMD EPYC, Intel Xeon).", "r²SCAN relaxation of a film, in VASP, 2 runs (44 to 45 atoms): 1,461 to 5,063 s each on 32 vCPUs (AMD EPYC, Intel Xeon).", "r²SCAN single point of a film, in VASP, 5 runs (44 to 45 atoms): 1,437 to 5,231 s each on 32 vCPUs (AMD EPYC, Intel Xeon).", "r²SCAN bands of a film, in VASP, 2 runs (44 to 45 atoms): 4,770 to 12,381 s each on 32 vCPUs (AMD EPYC).", "r²SCAN single point of a bulk crystal, in VASP (8 atoms): 231 s on 16 vCPUs (AMD EPYC).", "PBEsol bands of a film, in VASP, 2 runs (44 to 45 atoms): 2,413 to 7,351 s each on 32 vCPUs (AMD EPYC, Intel Xeon).", "PBEsol single point of a bulk crystal, in VASP (8 atoms): 307 s on 16 vCPUs (AMD EPYC).", "RPBE bands of a film, in VASP, 2 runs (44 to 45 atoms): 2,419 to 5,327 s each on 32 vCPUs (AMD EPYC, Intel Xeon).", "RPBE single point of a bulk crystal, in VASP (8 atoms): 152 s on 16 vCPUs (AMD EPYC).", "PBEsol relaxation of a film, in VASP, which ended unfinished, 2 runs (45 atoms): 8,415 to 13,940 s each on 32 vCPUs (AMD EPYC).", "r²SCAN relaxation of a molecule, in VASP, 2 runs (2 atoms): 22 to 31 s each on 16 vCPUs (AMD EPYC).", "r²SCAN single point of a molecule, in VASP (2 atoms): 42 s on 16 vCPUs (AMD EPYC).", "PBEsol single point of a film, in VASP (44 atoms): 927 s on 32 vCPUs (Intel Xeon).", "PBEsol relaxation of a molecule, in VASP, 2 runs (2 atoms): 6 to 47 s each on 16 vCPUs (AMD EPYC).", "PBEsol single point of a molecule, in VASP (2 atoms): 12 s on 16 vCPUs (AMD EPYC).", "RPBE single point of a film, in VASP (44 atoms): 2,502 s on 32 vCPUs (AMD EPYC).", "RPBE relaxation of a molecule, in VASP, 2 runs (2 atoms): 8 to 17 s each on 16 vCPUs (AMD EPYC).", "RPBE single point of a molecule, in VASP (2 atoms): 12 s on 16 vCPUs (AMD EPYC)."]}